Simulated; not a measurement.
{"formula": "Rb5As2I2", "space_group": "Cmce", "property": "electric field gradients and quadrupole couplings", "method": {"name": "r²SCAN+rVV10", "program": "dft", "known_error": "In our tests on 74 crystals, none a known magnet or with a U, 83 quadrupole couplings lay typically 10% from the measured ones, but small ones can be far off, and in four salts with nearly degenerate d orbitals Fe's Mössbauer splittings were mostly 1.6 to 3 times too large."}, "notes": ["The gradients are for atoms at rest. Vzz is the tensor's principal value of largest size. A coupling is the size of eQVzz/h, for the isotope's tabulated quadrupole moment Q (Stone, IAEA, INDC(NDS)-0833, 2021). A site's number counts its element's sites in the structure's order.", "Spin–orbit coupling is left out, which can move the gradients at and beside I. In our tests it moved some heavy elements' by next to nothing, and Bi's in Bi₂Se₃ by over half.", "The gradients are those of the magnetic state, whose order, uneven filling of the orbitals or slight distortion can give a site a gradient or an asymmetry that the structure's symmetry forbids. Where it makes a site's atoms differ, the largest is given. An NQR line leaves out the hyperfine field of that order, which would split it.", "The remaining notes are on the crystal's structure and ground state.", "r²SCAN+rVV10 can give a metal moments that are too large, or that the real one lacks, and can choose the wrong order."], "caution": "Some of these results are doubtful; see the notes after them.", "structure": {"cell": {"a": 18.452, "b": 8.924, "c": 8.931}, "sites": [["Rb", "4a", 0, 0, 0], ["Rb", "16g", 0.131, 0.1776, 0.323], ["As", "8f", 0, 0.096, 0.596], ["I", "8d", 0.21, 0, 0]], "relaxed_in": "r²SCAN+rVV10", "starting_structure": "a calculated one from the Alexandria database"}, "values": {"sites": {"Rb1": {"Vzz_1e21_V_per_m2": 3.0, "asymmetry": 0.02, "isotope": "87Rb", "quadrupole_coupling_size_MHz": 9.7, "highest_NQR_line_MHz": 4.85}, "Rb2": {"Vzz_1e21_V_per_m2": -1.81, "asymmetry": 0.62, "isotope": "87Rb", "quadrupole_coupling_size_MHz": 5.86, "highest_NQR_line_MHz": 3.11}, "As": {"Vzz_1e21_V_per_m2": 18.4, "asymmetry": 1.0, "isotope": "75As", "quadrupole_coupling_size_MHz": 138, "highest_NQR_line_MHz": 79.8}, "I": {"Vzz_1e21_V_per_m2": 4.37, "asymmetry": 0.26, "Vzz_axis": "along a (towards a neighbouring Rb)", "isotope": "127I", "quadrupole_coupling_size_MHz": 72.8, "highest_NQR_line_MHz": 21.5}}}, "ground_state": {"method": "r²SCAN+rVV10", "program": "dft", "energy_above_hull_meV_per_atom": 14, "magnetic_order": "ferromagnetic", "kind_of_order_is_decided_in_this_method": false}, "notes_on_the_results": {"notes": ["By Löwdin's projections, I's p orbital along the axis of Vzz holds 1.90 electrons, and the two across it 1.92 each on average. These counts move charge from anions to cations, so they compare only between sites with like neighbours, and to about 0.03 electron. In our tests an imbalance of under 0.2 electron followed the gradient poorly.", "At Rb1, Rb2 and As, a coarser mesh of k-points may change the gradient by up to a quarter, or by 0.04 × 10²¹ V/m² where it is small.", "Where the asymmetry is near 1, Vzz's sign and axis say little.", "The remaining notes are on the crystal's structure and ground state.", "The magnetic order is undecided, since the lowest states are too close to rank with confidence."]}, "run_times": {"this_property": ["r²SCAN+rVV10 single point with electric field gradients, 2 runs (18 atoms, spin-polarised): 2.2 min (144 k-points) and 6.5 min (300 k-points) on 16 vCPUs (Intel Xeon).", "r²SCAN+rVV10 single point (18 atoms, 144 k-points, spin-polarised): 2.0 min on 16 vCPUs (Intel Xeon).", "Together these used 2.8 vCPU-hours."]}}